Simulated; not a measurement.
{"formula": "Bi12TiO20", "space_group": "I23", "property": "relaxed structure and formation energy", "method": {"name": "r²SCAN", "program": "dft", "known_error": "On oxides and halides in our tests, it missed measured formation enthalpies by 0.07 eV per atom and volumes by 1% on average. Its competing phases and elements may have used one too. Put on one zero, their energies agreed within 0.13 meV per atom in nine of ten, but about one magnetic run in fifty ended in another state."}, "notes": ["A learned potential took the relaxation's first steps, and DFT finished it. No distortion of lower symmetry was looked for, except any that an order of spins or orbitals brings, so the crystal may be unstable against one.", "The values with spin–orbit coupling rest on a further run, with no atom moved. All the others leave it out. In our tests on four compounds of Pb, formation energies lay 0.12 eV per atom below measured enthalpies on average without the coupling, and 0.03 below with it.", "The hull is built from a list of measured and predicted phases of these elements, in the same method. Most of those were relaxed by a learned potential and then loosely by DFT, which in a few left the potential's cell as it was.", "In our tests the cohesive energies of 22 transition metals missed by 0.4 eV per atom on average, and a compound carries its elements' errors in proportion.", "Without spin–orbit coupling, which lowers free atoms of Tl, Pb, Bi and Po, the cohesive energy is too high.", "A label such as O1 counts that element's sites, in the structure's order.", "The formation energy is relative to rhombohedral Bi, ω-Ti (lower in r²SCAN than its usual form) and O₂ molecules.", "Our list of phases has no other structure of this formula, so none was compared.", "With spin–orbit coupling a gap in r²SCAN is usually too narrow, so it needn't be nearer the real one than the gap without."], "caution": "Some of these results are doubtful; see the notes after them.", "structure": {"cell": {"a": 10.216}, "sites": [["Bi", "24f", 0.0159, 0.1769, 0.3189], ["Ti", "2a", 0, 0, 0], ["O", "8c", 0.1932, 0.1932, 0.1932], ["O", "8c", 0.3967, 0.3967, 0.3967], ["O", "24f", 0.0125, 0.3667, 0.7479]], "relaxed_in": "r²SCAN", "before_relaxation": {"source": "a calculated one from the Materials Project", "space_group": "I23", "cell": {"a": 10.18}, "sites": [["Bi", "24f", 0.0148, 0.1766, 0.3195], ["Ti", "2a", 0, 0, 0], ["O", "8c", 0.1941, 0.1941, 0.1941], ["O", "8c", 0.3961, 0.3961, 0.3961], ["O", "24f", 0.0114, 0.3679, 0.7515]]}}, "values": {"formation_energy_eV_per_atom": -1.485, "energy_above_hull_meV_per_atom": 0, "cohesive_energy_eV_per_atom": 4.18, "band_gap_eV": 2.86, "gap_is_direct": false, "least_direct_gap_eV": 3.26, "density_g_per_cm3": 8.96, "volume_Å3_per_atom": 16.16, "magnetic_order": "none", "formation_energy_with_spin_orbit_eV_per_atom": -1.329, "band_gap_with_spin_orbit_eV": 2.57, "least_direct_gap_with_spin_orbit_eV": 2.84, "dimensions_of_bonding": 3, "is_polar": false, "nearest_neighbours_Å": {"Ti–O": 1.83, "Bi–O": 2.08}, "neighbours": {"Bi": "5 O (3 at 2.08 to 2.23 and 2 at 2.60 to 2.63 Å) [1 more O at 3.13 Å]", "Ti": "4 O at 1.83 Å [TiO₄ tetrahedron]", "O1": "3 Bi at 2.23 Å", "O2": "1 Ti at 1.83 Å and 3 Bi at 2.63 Å", "O3": "3 Bi (1 at 2.08, 1 at 2.22 and 1 at 2.60 Å, the nearest two 120° apart)"}, "shortest_distances_of_other_pairs_Å": {"Bi–Bi": 3.63, "Bi–Ti": 3.73}, "lowest_mixture_of_other_formulas": [{"formula": "Bi2O3", "space_group": "P2_1/c", "share_of_atoms": 0.808, "formation_energy_eV_per_atom": -1.284, "structure_is_from": "the Materials Project"}, {"formula": "Bi4Ti3O12", "space_group": "Aea2", "share_of_atoms": 0.192, "formation_energy_eV_per_atom": -2.29, "structure_is_from": "the Materials Project"}], "energy_above_that_mixture_meV_per_atom": -8}, "measured": ["The measured band gap is about 3.1 eV, at room temperature, by optical transmission, on a single crystal, taken here to be of the form with space group I23 (Matusevich, thesis, 2011).", "The measured static permittivity is 47 (quoted by Matusevich, thesis, 2011).", "The measured refractive index is 2.563, for light of 633 nm (quoted by Matusevich, thesis, 2011).", "A measured gap includes the effects of vibrations and of spin–orbit coupling, which usually narrow it, and an optical one is lower again by the exciton's binding. Where the gap is indirect, a value that isn't said to be direct or indirect may be the lowest direct gap.", "Measured: density 9.1 g/cm³ (sillenite, single crystal, pycnometry).", "Measured: optical gap 2.9 eV (sillenite, approximate absorption edge).", "Measured: volume 16.09 Å³/atom (293 K, diffraction)."], "notes_on_the_results": {"notes": ["Through its 5 O, Bi shares an edge with 1 Bi, and corners with 8 Bi (Bi–O–Bi 106 to 120°) and 1 Ti. Through its 4 O, Ti shares corners with 12 Bi.", "The relaxed crystal is itself among the listed phases, one from the Materials Project, and the Materials Project or the COD lists a sample in its space group.", "No moments survive from a start with parallel spins.", "The band gap is indirect, from Γ to H. The least direct gap lies at a point near k = (0.59, 0.03, 0). Here k is in the reciprocal axes of the conventional cell.", "Its band edges weren't searched for again with spin–orbit coupling, so its gap with that may be too wide.", "Without spin–orbit coupling, a wide gap in r²SCAN of an oxide of Bi is typically within about 10% of the measured edge of absorption."]}, "run_times": {"relaxation_and_ground_state": ["The learned potential PET-MAD, first guess at the structure, which DFT may not use (33 atoms): 13 s on 4 vCPUs (AMD EPYC).", "r²SCAN single point, 2 runs (33 atoms, 3×3×3 k-mesh): 11 s and 33 s (spin-polarised) on 4 vCPUs (AMD EPYC).", "r²SCAN relaxation, 2 runs (33 atoms): 12 s (3×3×3 k-mesh, 6 steps) and 15 s (5×5×5 k-mesh, 2 steps) on 16 vCPUs (AMD EPYC).", "r²SCAN single point with band energies, 3 runs (33 atoms, 3×3×3 k-mesh): from 15 s (bands at 19 k-points) to 35 s (bands at 25 k-points) on 16 vCPUs, summing to 72 s.", "r²SCAN+SOC single point with band energies (33 atoms, 3×3×3 k-mesh, bands at 10 k-points): 75 s on 16 vCPUs (Intel Xeon).", "Together these used 50 vCPU-minutes."]}}